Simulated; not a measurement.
{"formula": "Cu2MgMnS4", "space_group": "I-42m", "property": "electric field gradients and quadrupole couplings", "method": {"name": "r²SCAN", "program": "dft", "known_error": "In our tests on 74 crystals, none a known magnet or with a U, 83 quadrupole couplings lay typically 10% from the measured ones, but small ones can be far off, and in four salts with nearly degenerate d orbitals Fe's Mössbauer splittings were mostly 1.6 to 3 times too large."}, "notes": ["The gradients are for atoms at rest. Vzz is the tensor's principal value of largest size. A coupling is the size of eQVzz/h, for the isotope's tabulated quadrupole moment Q (Stone, IAEA, INDC(NDS)-0833, 2021).", "The gradients are those of the magnetic state, whose order, uneven filling of the orbitals or slight distortion can give a site a gradient or an asymmetry that the structure's symmetry forbids. Where it makes a site's atoms differ, the largest is given. An NQR line leaves out the hyperfine field of that order, which would split it.", "The remaining notes are on the crystal's structure and ground state.", "Without a U, r²SCAN can turn an insulating sulfide or selenide with moments into a metal, as r²SCAN did GaV₄S₈ in our tests, though most such metals had no gap in HSE06 either.", "r²SCAN can give a metal moments that are too large, or that the real one lacks, and can choose the wrong order."], "caution": "Some of these results are doubtful; see the notes after them.", "values": {"sites": {"Cu": {"Vzz_1e21_V_per_m2": -0.01}, "Mg": {"Vzz_1e21_V_per_m2": 0.15, "asymmetry": 0.0, "isotope": "25Mg", "quadrupole_coupling_size_MHz": 0.709, "highest_NQR_line_MHz": 0.213}, "Mn": {"Vzz_1e21_V_per_m2": -1.4, "asymmetry": 0.0, "isotope": "55Mn", "quadrupole_coupling_size_MHz": 11.1, "highest_NQR_line_MHz": 3.34}, "S": {"Vzz_1e21_V_per_m2": -4.07, "asymmetry": 0.1, "isotope": "33S", "quadrupole_coupling_size_MHz": 6.83, "highest_NQR_line_MHz": 3.42}}}, "structure": {"cell": {"a": 5.401, "c": 10.584}, "sites": [["Cu", "4d", 0, 0.5, 0.25], ["Mg", "2a", 0, 0, 0], ["Mn", "2b", 0, 0, 0.5], ["S", "8i", 0.2377, 0.2377, 0.3672]], "relaxed_in": "r²SCAN", "starting_structure": "a calculated one from the Alexandria database"}, "ground_state": {"method": "r²SCAN", "program": "dft", "energy_above_hull_meV_per_atom": 58, "magnetic_order": "ferrimagnetic"}, "notes_on_the_results": {"notes": ["At Cu, a coarser mesh of k-points changes the gradient by 604%.", "By Löwdin's projections, Cu's d orbitals hold 9.63 electrons, and dxy + dx²−y² − (dxz + dyz)/2 − dz² is −0.03, with z along the axis of Vzz. These counts move charge from anions to cations, so they compare only between sites with like neighbours, and to about 0.03 electron. A positive imbalance makes Vzz more positive, but uneven p orbitals, which aren't counted, often outweigh it.", "At Mg, Mn and S, a coarser mesh of k-points may change the gradient by up to a quarter, or by 0.04 × 10²¹ V/m² where it is small.", "At Cu the asymmetry comes out as 0.00, with Vzz along c, and 63Cu's coupling and highest NQR line as 0.03 and 0.015 MHz. Only Vzz is given as a value, and it shows only that the gradient is near zero, since in a metal so small a one may be mostly the k-mesh's noise.", "The remaining notes are on the crystal's structure and ground state.", "The Mn ions lie on a symmetry axis and, by a rough count from the net moment, may have their d level partly filled. Uniform strains that split it led to no clearly lower state, but no run started from a Jahn–Teller distortion that alternates from ion to ion. So r²SCAN could have missed a gap that needs such a distortion, or an order of the orbitals or charges."]}, "run_times": {"this_property": ["r²SCAN single point with electric field gradients, 2 runs (8 atoms, spin-polarised): 38 s (1,152 k-points) and 81 s (15×15×15 k-mesh) on 16 vCPUs (AMD EPYC).", "r²SCAN single point (8 atoms, 600 k-points, spin-polarised): 96 s on 4 vCPUs (AMD EPYC).", "Together these used 38 vCPU-minutes."]}}